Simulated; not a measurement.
{"formula": "Na10Se4S", "space_group": "I4/m", "property": "orbital make-up of the electronic states", "method": {"name": "r²SCAN+rVV10, with Löwdin's projections of the states", "program": "our DFT code", "known_error": "In our tests on 61 crystals, our DFT code and VASP agreed within 0.05 eV on a centre and 1 point on a share nine times in ten, but another choice of orbitals often changes a share by 10 to 60% of itself, and typically moves a centre by 0.1 eV, or by 0.3 for an early metal's d and 0.7 for a metal's p."}, "notes": ["Our DFT code projects the states on free atoms' orbitals, made orthogonal by Löwdin's method, and our own script averages over energy, so counts and shares are approximate.", "A shell's centre is the mean energy of the middle 80% of its filled states, over all its element's atoms, and its marks are the means around their 10% and 90% points. Its count includes its share of the bonds, so a formally empty shell has one too.", "Energies are from the valence-band top, and states are counted down to −17 eV. A shell may have gaps between its marks, so its centre is a mean and needn't be a level. Weight in a distant band can pull a mark far out, and the centre too.", "The shares of the highest filled and the lowest empty state are means over any states that are degenerate with them. Those within 0.3 eV can differ, since a flatter band nearby can outweigh that state.", "These states are calculated without spin–orbit coupling, which would split Se 4p.", "The remaining notes are on the crystal's structure and ground state.", "The gap in r²SCAN+rVV10 is typically 20 to 30% too narrow, by our tests."], "caution": "Some of these results are doubtful; see the notes after them.", "structure": {"cell": {"a": 10.587, "c": 6.697}, "sites": [["Na", "4d", 0, 0.5, 0.25], ["Na", "16i", 0.0985, 0.1963, 0.2453], ["Se", "8h", 0.2012, 0.3997, 0], ["S", "2a", 0, 0, 0]], "relaxed_in": "r²SCAN+rVV10", "starting_structure": "a calculated one from the Alexandria database"}, "values": {"filled_shells": {"Se 4p": {"electrons_per_atom": 5.4, "centre_eV": -0.62, "lower_mark_eV": -1.4, "upper_mark_eV": -0.1}, "S 3p": {"electrons_per_atom": 5.4, "centre_eV": -0.78, "lower_mark_eV": -1.5, "upper_mark_eV": -0.2}}, "shares_within_0.3_eV_of_the_valence_band_top_percent": {"Se 4p": 88, "S 3p": 10, "the rest": 2}, "shares_within_0.3_eV_of_the_conduction_band_bottom_percent": {"Se 4p": 4, "S 3p": 1, "the rest": 95}, "shares_of_the_highest_filled_state_percent": {"Se 4p": 86, "S 3p": 12, "the rest": 1}, "shares_of_the_lowest_empty_state_percent": {"the rest": 100}}, "ground_state": {"method": "r²SCAN+rVV10", "program": "our DFT code", "energy_above_hull_meV_per_atom": 2, "magnetic_order": "none"}, "notes_on_the_results": {"notes": ["The rest of the states lies in shells that aren't named, such as most elements' outer s, or in no orbital, as between the atoms. At the conduction-band bottom it is so large that the named shells are a poor description. Most metals' empty p shells aren't projected on, so their neighbours' counts and shares take in part of that weight."]}, "run_times": {"this_property": ["Our DFT code, r²SCAN+rVV10 single point with density of states (15 atoms, 5×5×5 k-mesh, 10×10×10 k-mesh for the density of states): 26 s on 16 vCPUs (AMD EPYC)."]}}